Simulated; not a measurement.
{"material": "amorphous Dy₀.₇Si₀.₃O₁.₆₅ on 4H-SiC", "family": "amorphous insulators on GaN and silicon carbide", "design": {"channel": "4H-SiC", "host": "Dy", "guest": "Si", "share": 0.3, "nitrogen": 0}, "what": "one cell of amorphous Dy₀.₇Si₀.₃O₁.₆₅", "formula": "Dy28O66Si12", "method": "Quenched from the melt with the learned potential PET-MAD, which also gave the vibrations, and relaxed with its cell in r²SCAN (our DFT code). The gap with vibrations is from one snapshot, so its difference from the gap at rest is noisy. A gap is at Γ. It passes over one filled level for every 20 anions, and up to as many empty ones that are spread over fewer than ten atoms. The optical permittivity is from r²SCAN in VASP.", "check_against_measurements": {"summary": "Barriers for holes were compared with 18 photoemission values from three groups, mostly of simple oxides on GaN. A change of insulator within one group's values was 0.63 eV off, against 1.03 eV for predicting no change, but among the metal oxides alone it was hardly better than predicting no change. Barriers for electrons failed the same check (1.6 eV off, no better than no change), and oxynitrides, the interface's own dipole and the other properties are unchecked.", "properties": {"barrier for holes": {"bar": "missed, with an error in a change of 0.63 eV, where 0.5 was allowed and predicting no change gives 1.03", "least_change_taken_as_resolved": "0.65 eV"}}, "failed": {"barrier for electrons": "an error in a change of 1.63 eV, against a bar of 0.50 and 1.60 for predicting no change"}}, "known_limit": "Against 12 measured cases on GaN and SiC, ten of this method's conduction edges were within about 0.8 eV, as often high as low. MgO's was about 3 eV too low, and that of an oxide of Al and Ti 1.5 eV too high. So a change in the barrier for electrons between insulators was no better than predicting none. Where our DFT code holds a lanthanide's 4f shell in the core, it uses pslibrary's PAW files with an added f projector. That projector was set by agreement with VASP, so a repeat in VASP isn't wholly independent.", "caveats": ["The learned potential treated Dy as Y. DFT has Dy with its 4f shell in the core, so the edges leave out any 4f levels.", "By our own rule, a cell is partly crystallised if its cations' strongest Bragg peak is over half a perfect crystal's. Glassy ones have 0.15 to 0.4 of it, and some lie between.", "The hybrid's gaps of these glasses can miss those of real films by about 2 eV either way. Silica's is 9.9 eV against a measured 8.9 (Afanas'ev and Stesmans, 2000), and MgO's barriers on GaN are 2.3 eV for holes and 0.1 for electrons, against a measured 1.2 and 2.8 (Supardan and colleagues, 2019)."], "quench_ps": 13.8, "partly_crystallised": false, "density_g_cm3": 6.761, "optical_permittivity_zz": 3.376, "gap_ev": {"r2scan": 4.472, "hse06": 5.508, "dielectric_dependent_pbe0": 6.677, "dielectric_dependent_pbe0_with_vibrations": 6.361}, "cations": {"Dy": {"anions_around": 6.536, "median_bond_angstrom": 2.315}, "Si": {"anions_around": 4.0, "median_bond_angstrom": 1.631}}, "largest_force_left_ev_angstrom": 0.048, "structure_from_learned_potential": {"lattice_angstrom": [[11.396, 0.0, 0.0], [0.0, 11.396, 0.0], [0.0, 0.0, 11.396]], "sites_fractional": [["Dy", 0.769, 0.1138, 0.3827], ["O", 0.083, 0.7815, 0.6288], ["O", 0.3069, 0.3608, 0.1], ["Dy", 0.9265, 0.3101, 0.1487], ["Si", 0.3642, 0.9622, 0.5302], ["O", 0.1858, 0.6215, 0.2147], ["O", 0.6347, 0.8449, 0.3882], ["Si", 0.8607, 0.3949, 0.6483], ["O", 0.9001, 0.9784, 0.3096], ["O", 0.493, 0.7953, 0.1119], ["O", 0.4124, 0.1, 0.264], ["O", 0.0623, 0.0163, 0.4909], ["O", 0.9331, 0.4286, 0.5267], ["O", 0.1104, 0.8534, 0.338], ["Si", 0.0011, 0.924, 0.3923], ["Dy", 0.8956, 0.9873, 0.9658], ["Si", 0.5075, 0.2052, 0.2958], ["O", 0.6093, 0.7116, 0.6333], ["Dy", 0.0579, 0.4814, 0.8557], ["Dy", 0.3548, 0.0783, 0.9222], ["O", 0.6506, 0.9594, 0.7668], ["Dy", 0.6451, 0.3723, 0.0485], ["Dy", 0.1859, 0.8483, 0.8074], ["Si", 0.5174, 0.3093, 0.7998], ["O", 0.4055, 0.2989, 0.3542], ["O", 0.2363, 0.1041, 0.0731], ["O", 0.7735, 0.4412, 0.1712], ["Dy", 0.2517, 0.2241, 0.2459], ["O", 0.9489, 0.6393, 0.8654], ["O", 0.7336, 0.9678, 0.062], ["O", 0.7872, 0.7902, 0.9219], ["O", 0.8461, 0.265, 0.3264], ["Dy", 0.9543, 0.9413, 0.6496], ["Dy", 0.3669, 0.6823, 0.9659], ["O", 0.2897, 0.8851, 0.625], ["Si", 0.1166, 0.5313, 0.3], ["O", 0.1883, 0.0427, 0.8271], ["O", 0.7915, 0.6339, 0.4249], ["O", 0.4905, 0.5571, 0.0918], ["Dy", 0.9407, 0.6421, 0.563], ["Dy", 0.219, 0.7496, 0.4901], ["O", 0.9924, 0.4697, 0.2701], ["Dy", 0.4501, 0.7986, 0.7092], ["Dy", 0.3213, 0.5275, 0.696], ["Dy", 0.792, 0.4426, 0.3672], ["Si", 0.5453, 0.6695, 0.1644], ["O", 0.1098, 0.1982, 0.6229], ["Dy", 0.4954, 0.3227, 0.5312], ["O", 0.9183, 0.8347, 0.472], ["O", 0.2157, 0.4278, 0.3244], ["Si", 0.6616, 0.0882, 0.0943], ["Dy", 0.0604, 0.1891, 0.8079], ["Dy", 0.4933, 0.921, 0.2763], ["O", 0.5411, 0.2975, 0.191], ["Dy", 0.137, 0.3891, 0.5175], ["O", 0.3063, 0.6993, 0.7833], ["O", 0.793, 0.0385, 0.5668], ["O", 0.4975, 0.9569, 0.5752], ["O", 0.3539, 0.8889, 0.407], ["O", 0.1773, 0.3146, 0.9005], ["O", 0.5419, 0.0692, 0.0158], ["O", 0.0698, 0.1799, 0.1992], ["O", 0.0009, 0.1561, 0.993], ["O", 0.9283, 0.7306, 0.1626], ["O", 0.5126, 0.2104, 0.6988], ["O", 0.6849, 0.6804, 0.1754], ["O", 0.5871, 0.1889, 0.4152], ["O", 0.295, 0.0862, 0.5215], ["O", 0.8135, 0.5271, 0.6809], ["Dy", 0.803, 0.7802, 0.2987], ["O", 0.4756, 0.6518, 0.2897], ["O", 0.3831, 0.656, 0.5532], ["Si", 0.0939, 0.0975, 0.0863], ["Si", 0.2945, 0.3694, 0.9587], ["O", 0.8941, 0.0787, 0.7889], ["O", 0.9487, 0.3498, 0.7535], ["O", 0.4028, 0.9053, 0.8738], ["O", 0.3211, 0.386, 0.5711], ["O", 0.2046, 0.7754, 0.989], ["O", 0.7564, 0.3026, 0.619], ["O", 0.2945, 0.5024, 0.9078], ["O", 0.9874, 0.8667, 0.8396], ["O", 0.1525, 0.2189, 0.4087], ["O", 0.8431, 0.7777, 0.6925], ["Dy", 0.3988, 0.4643, 0.2487], ["Dy", 0.568, 0.6446, 0.4601], ["O", 0.509, 0.4406, 0.7398], ["O", 0.749, 0.1988, 0.072], ["O", 0.6388, 0.286, 0.8672], ["O", 0.1321, 0.5113, 0.6755], ["Dy", 0.845, 0.5895, 0.0554], ["O", 0.407, 0.2923, 0.8973], ["Dy", 0.6019, 0.8801, 0.9366], ["Dy", 0.654, 0.5777, 0.7811], ["Si", 0.8889, 0.7608, 0.8289], ["Dy", 0.1048, 0.7858, 0.1499], ["O", 0.9686, 0.4442, 0.0175], ["O", 0.0465, 0.964, 0.089], ["O", 0.1023, 0.5931, 0.434], ["O", 0.5933, 0.4609, 0.4335], ["Dy", 0.6815, 0.8839, 0.5864], ["O", 0.536, 0.7082, 0.8655], ["O", 0.7053, 0.5215, 0.947], ["Si", 0.1579, 0.127, 0.5122], ["Dy", 0.7171, 0.1433, 0.7284], ["O", 0.6316, 0.0719, 0.2349]]}, "structure_after_r2scan": {"lattice_angstrom": [[11.197, 0.112, 0.097], [0.112, 11.401, 0.211], [0.097, 0.211, 11.44]], "sites_fractional": [["Dy", 0.7675, 0.1202, 0.3858], ["O", 0.0852, 0.7872, 0.6153], ["O", 0.2873, 0.3662, 0.1003], ["Dy", 0.9084, 0.287, 0.1404], ["Si", 0.3716, 0.9604, 0.5125], ["O", 0.2352, 0.6272, 0.2389], ["O", 0.633, 0.8335, 0.3744], ["Si", 0.8648, 0.3816, 0.6359], ["O", 0.8871, 0.9749, 0.3], ["O", 0.4974, 0.7948, 0.1124], ["O", 0.4159, 0.1223, 0.2754], ["O", 0.0617, 0.0059, 0.4605], ["O", 0.924, 0.4312, 0.5115], ["O", 0.0835, 0.8234, 0.3336], ["Si", 0.9871, 0.9155, 0.3837], ["Dy", 0.9181, 0.9451, 0.9924], ["Si", 0.4941, 0.2352, 0.3081], ["O", 0.6067, 0.7141, 0.6284], ["Dy", 0.02, 0.4645, 0.835], ["Dy", 0.3597, 0.0823, 0.9404], ["O", 0.6367, 0.9481, 0.7562], ["Dy", 0.6414, 0.3892, 0.0502], ["Dy", 0.1974, 0.8542, 0.8053], ["Si", 0.5156, 0.3121, 0.8095], ["O", 0.389, 0.3222, 0.3678], ["O", 0.2437, 0.1174, 0.0922], ["O", 0.7766, 0.442, 0.1756], ["Dy", 0.2362, 0.2319, 0.2642], ["O", 0.9538, 0.6376, 0.8763], ["O", 0.7418, 0.9785, 0.0536], ["O", 0.7929, 0.7987, 0.9164], ["O", 0.8504, 0.2706, 0.3288], ["Dy", 0.96, 0.9478, 0.6463], ["Dy", 0.3767, 0.6826, 0.958], ["O", 0.3041, 0.8857, 0.617], ["Si", 0.1218, 0.5537, 0.2961], ["O", 0.1954, 0.0384, 0.8606], ["O", 0.8036, 0.6319, 0.4157], ["O", 0.4974, 0.559, 0.0828], ["Dy", 0.945, 0.6422, 0.5619], ["Dy", 0.2193, 0.7533, 0.4815], ["O", 0.0087, 0.5825, 0.2159], ["Dy", 0.4725, 0.8303, 0.7181], ["Dy", 0.3096, 0.5364, 0.7005], ["Dy", 0.7729, 0.4438, 0.3715], ["Si", 0.5524, 0.6661, 0.1592], ["O", 0.0994, 0.0913, 0.6481], ["Dy", 0.4902, 0.3302, 0.5472], ["O", 0.8968, 0.8417, 0.4766], ["O", 0.1754, 0.4202, 0.3137], ["Si", 0.6648, 0.088, 0.1038], ["Dy", 0.0574, 0.1692, 0.8214], ["Dy", 0.4977, 0.9349, 0.262], ["O", 0.5306, 0.325, 0.2009], ["Dy", 0.1334, 0.4028, 0.5194], ["O", 0.3275, 0.7095, 0.776], ["O", 0.7916, 0.0422, 0.5697], ["O", 0.51, 0.9634, 0.5467], ["O", 0.3563, 0.8857, 0.3938], ["O", 0.1682, 0.3214, 0.892], ["O", 0.5359, 0.061, 0.0439], ["O", 0.0627, 0.1711, 0.2143], ["O", 0.9999, 0.1378, 0.0089], ["O", 0.9185, 0.7786, 0.1151], ["O", 0.5119, 0.2121, 0.7127], ["O", 0.6947, 0.6774, 0.164], ["O", 0.5888, 0.2138, 0.4132], ["O", 0.2919, 0.0812, 0.4973], ["O", 0.8396, 0.5073, 0.7013], ["Dy", 0.8043, 0.7769, 0.2852], ["O", 0.4886, 0.6315, 0.2834], ["O", 0.367, 0.635, 0.5345], ["Si", 0.1014, 0.0916, 0.1038], ["Si", 0.2823, 0.3733, 0.9579], ["O", 0.8887, 0.0674, 0.8014], ["O", 0.9742, 0.32, 0.7125], ["O", 0.4103, 0.9084, 0.885], ["O", 0.3083, 0.3796, 0.5944], ["O", 0.2055, 0.7679, 0.9817], ["O", 0.7531, 0.2982, 0.6207], ["O", 0.2992, 0.5065, 0.9067], ["O", 0.9978, 0.8592, 0.8299], ["O", 0.1299, 0.2265, 0.4458], ["O", 0.8451, 0.765, 0.6927], ["Dy", 0.3784, 0.4769, 0.2352], ["Dy", 0.5476, 0.6484, 0.4618], ["O", 0.507, 0.4434, 0.7432], ["O", 0.7361, 0.2092, 0.0846], ["O", 0.6377, 0.2921, 0.8783], ["O", 0.1155, 0.5296, 0.6694], ["Dy", 0.8588, 0.5891, 0.0601], ["O", 0.4012, 0.2923, 0.906], ["Dy", 0.6117, 0.8792, 0.9426], ["Dy", 0.6587, 0.5768, 0.7769], ["Si", 0.8949, 0.7579, 0.8263], ["Dy", 0.1073, 0.7647, 0.1454], ["O", 0.9573, 0.4219, 0.0109], ["O", 0.0788, 0.9537, 0.1113], ["O", 0.1023, 0.5923, 0.4333], ["O", 0.5989, 0.4677, 0.4653], ["Dy", 0.6981, 0.8726, 0.5628], ["O", 0.5526, 0.7133, 0.8659], ["O", 0.7186, 0.5295, 0.9449], ["Si", 0.1483, 0.1055, 0.5162], ["Dy", 0.7162, 0.1285, 0.7301], ["O", 0.6479, 0.0597, 0.2441]]}, "run_times": ["r²SCAN and HSE06 on the channel's crystal in our DFT code (8 atoms): 8 s on 16 vCPUs (Intel Xeon).", "melt, quench and vibrations of the glass with PET-MAD, 6 runs (106 atoms): 1,782 to 1,989 s each on 4 vCPUs (AMD EPYC).", "r²SCAN relaxation of the glass in our DFT code, 6 runs (106 atoms): 130 to 614 s each on 16 vCPUs (AMD EPYC, Intel Xeon).", "levels of the glass in our DFT code, once with HSE06 and twice with dielectric-dependent PBE0, 6 runs (106 atoms): 234 to 644 s each on 16 vCPUs (AMD EPYC, Intel Xeon).", "melt and quench of the insulator on the channel with PET-MAD, 10 runs (278 atoms): 662 to 10,137 s each on 16 vCPUs (AMD EPYC, Intel Xeon).", "r²SCAN relaxation of the stack in our DFT code, 10 runs (374 atoms): 207 to 445 s each on 16 vCPUs (AMD EPYC, Intel Xeon)."]}